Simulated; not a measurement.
{"formula": "La2CoRuGe2", "space_group": "P-4m2", "property": "electric field gradients and quadrupole couplings", "method": {"name": "r²SCAN", "program": "dft", "known_error": "In our tests on 74 crystals, none a known magnet or with a U, 83 quadrupole couplings lay typically 10% from the measured ones, but small ones can be far off, and in four salts with nearly degenerate d orbitals Fe's Mössbauer splittings were mostly 1.6 to 3 times too large."}, "notes": ["The gradients are for atoms at rest. Vzz is the tensor's principal value of largest size. A coupling is the size of eQVzz/h, for the isotope's tabulated quadrupole moment Q (Stone, IAEA, INDC(NDS)-0833, 2021).", "The remaining notes are on the crystal's structure and ground state.", "r²SCAN puts the magnetic metals Cr, Fe and Co too low in energy beside many of their compounds, so one that has been made can seem unstable, most of all where that element is among its competing phases."], "caution": "Some of these results are doubtful; see the notes after them.", "structure": {"cell": {"a": 4.212, "c": 7.21}, "sites": [["La", "2g", 0, 0.5, 0.3079], ["Co", "1a", 0, 0, 0], ["Ru", "1b", 0.5, 0.5, 0], ["Ge", "2g", 0, 0.5, 0.8204]], "relaxed_in": "r²SCAN", "starting_structure": "a calculated one from the Open Quantum Materials Database"}, "values": {"sites": {"La": {"Vzz_1e21_V_per_m2": -0.75, "asymmetry": 0.21, "isotope": "139La", "quadrupole_coupling_size_MHz": 3.73, "highest_NQR_line_MHz": 0.795}, "Co": {"Vzz_1e21_V_per_m2": -6.02, "asymmetry": 0.0, "Vzz_axis": "along c", "isotope": "59Co", "quadrupole_coupling_size_MHz": 61.2, "highest_NQR_line_MHz": 13.1}, "Ru": {"Vzz_1e21_V_per_m2": -3.21, "asymmetry": 0.01, "isotope": "101Ru", "quadrupole_coupling_size_MHz": 35.7, "highest_NQR_line_MHz": 10.7}, "Ge": {"Vzz_1e21_V_per_m2": -1.45, "asymmetry": 0.94, "isotope": "73Ge", "quadrupole_coupling_size_MHz": 6.86, "highest_NQR_line_MHz": 1.06}}}, "ground_state": {"method": "r²SCAN", "program": "dft", "energy_above_hull_meV_per_atom": 66, "magnetic_order": "antiferromagnetic", "kind_of_order_is_decided_in_this_method": false}, "notes_on_the_results": {"notes": ["By Löwdin's projections, Co's d orbitals hold 7.92 electrons, and dxy + dx²−y² − (dxz + dyz)/2 − dz² is −0.22, with z along the axis of Vzz. These counts move charge from anions to cations, so they compare only between sites with like neighbours, and to about 0.03 electron. A positive imbalance makes Vzz more positive, but uneven p orbitals, which aren't counted, often outweigh it.", "At La, Ru and Ge, a coarser mesh of k-points may change the gradient by up to a quarter, or by 0.04 × 10²¹ V/m² where it is small.", "The gradients are those of the magnetic state, whose order, uneven filling of the orbitals or slight distortion can give a site a gradient or an asymmetry that the structure's symmetry forbids. Where it makes a site's atoms differ, the largest is given. Vzz runs from −0.75 to −0.72 at La. An NQR line leaves out the hyperfine field of that order, which would split it.", "Where the asymmetry is near 1, Vzz's sign and axis say little.", "The remaining notes are on the crystal's structure and ground state.", "The magnetic order is undecided, since the lowest states are too close to rank with confidence. Only some starts reach its moments, and DFT often gives such a metal moments that the real one lacks, so this one's may not be real."]}, "run_times": {"this_property": ["r²SCAN single point with electric field gradients, 2 runs (12 atoms, spin-polarised): 60 s (360 k-points) and 2.0 min (792 k-points) on 16 vCPUs (AMD EPYC).", "r²SCAN single point (12 atoms, 432 k-points, spin-polarised): 1.8 min on 16 vCPUs (AMD EPYC).", "Together these used 76 vCPU-minutes."]}}